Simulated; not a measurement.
{"formula": "Na3Mn2CrS6", "space_group": "C2/m", "property": "relaxed structure and formation energy", "method": {"name": "r²SCAN", "program": "dft", "known_error": "On compounds other than oxides and halides in our tests, it missed measured formation enthalpies by 0.06 eV per atom and volumes by 1.6% on average. Its competing phases and elements may have used any of our builds. Put on one zero, their energies agreed within 0.13 meV per atom in nine of ten, but about one magnetic run in fifty ended in another state."}, "notes": ["A learned potential took the relaxation's first steps, and DFT finished it. No distortion of lower symmetry was looked for, except any that an order of spins or orbitals brings, so the crystal may be unstable against one.", "The hull is built from a list of measured and predicted phases of these elements, in the same method. Most of those were relaxed by a learned potential and then loosely by DFT, which in a few left the potential's cell as it was.", "In our tests the cohesive energies of 22 transition metals missed by 0.4 eV per atom on average, and a compound carries its elements' errors in proportion.", "A label such as Na1 counts that element's sites, in the structure's order.", "Our list of phases has no other structure of this formula, so none was compared.", "Its gap is called direct or indirect in the zone of the magnetic cell, which is twice as large as the crystal's primitive cell and folds its bands.", "r²SCAN can choose the wrong magnetic order, or give one to a crystal that really has none."], "caution": "Some of these results are doubtful; see the notes after them.", "values": {"formation_energy_eV_per_atom": -1.165, "energy_above_hull_meV_per_atom": 22, "cohesive_energy_eV_per_atom": 3.74, "band_gap_eV": 0.25, "gap_is_direct": false, "least_direct_gap_eV": 0.41, "density_g_per_cm3": 3.21, "volume_Å3_per_atom": 18.24, "magnetic_order": "antiferromagnetic", "kind_of_order_is_decided_in_this_method": true, "net_moment_μB_per_formula_unit": 0.0, "dimensions_of_bonding": 3, "is_polar": false, "nearest_neighbours_Å": {"Mn–S": 2.38, "Cr–S": 2.41, "Na–S": 2.79}, "neighbours": {"Na1": "6 S (4 at 2.82 and 2 at 2.96 Å) [NaS₆ octahedron, angles 77 to 103°]", "Na2": "6 S (2 at 2.79, 2 at 2.80 and 2 at 2.86 Å) [NaS₆ octahedron, angles 77 to 104°]", "Mn": "6 S (2 at 2.38, 2 at 2.41 and 2 at 2.66 Å) [MnS₆ octahedron, uneven bonds, angles 83 to 96°]", "Cr": "6 S (4 at 2.41 and 2 at 2.49 Å) [CrS₆ octahedron, angles 86 to 94°]", "S1": "2 Mn at 2.41 Å, 1 Cr at 2.49 Å and 3 Na (2 at 2.86 and 1 at 2.96 Å)", "S2": "2 Mn at 2.38 and 2.66 Å, 1 Cr at 2.41 Å and 3 Na (1 at 2.79, 1 at 2.80 and 1 at 2.82 Å)"}, "shortest_distances_of_other_pairs_Å": {"Mn–Cr": 3.48, "Na–Na": 3.5, "Mn–Mn": 3.57, "Na–Mn": 3.84, "Na–Cr": 3.84}, "lowest_mixture_of_other_formulas": [{"formula": "NaMnS2", "space_group": "Pmn2_1", "share_of_atoms": 0.667, "formation_energy_eV_per_atom": -1.146, "structure_is_by_analogy": true}, {"formula": "NaCrS2", "space_group": "R-3m", "share_of_atoms": 0.333, "formation_energy_eV_per_atom": -1.269, "structure_is_from": "the Materials Project"}], "energy_above_that_mixture_meV_per_atom": 22}, "structure": {"cell": {"a": 6.409, "b": 10.521, "c": 6.881, "beta": 109.4}, "sites": [["Na", "2a", 0, 0, 0], ["Na", "4g", 0, 0.3322, 0], ["Mn", "4h", 0, 0.1696, 0.5], ["Cr", "2d", 0, 0.5, 0.5], ["S", "4i", 0.2306, 0, 0.6911], ["S", "8j", 0.2186, 0.3329, 0.7103]], "relaxed_in": "r²SCAN", "before_relaxation": {"source": "a calculated one from the Alexandria database", "space_group": "C2/m", "cell": {"a": 6.24, "b": 10.82, "c": 6.87, "beta": 107.66}, "sites": [["Na", "2a", 0, 0, 0], ["Na", "4g", 0, 0.3317, 0], ["Mn", "4h", 0, 0.166, 0.5], ["Cr", "2d", 0, 0.5, 0.5], ["S", "4i", 0.2398, 0, 0.7009], ["S", "8j", 0.231, 0.3363, 0.7004]]}}, "notes_on_the_results": {"notes": ["Through its 6 S, each Na shares edges with 6 Na, 4 Mn and 2 Cr, and corners with 4 Mn and 2 Cr. Through its 6 S, Mn shares edges with 6 Na, 3 Mn and 3 Cr, and corners with 6 Na. Through its 6 S, Cr shares edges with 6 Na and 6 Mn, and corners with 6 Na.", "The formation energy is relative to bcc Na, antiferromagnetic δ-Mn (lower in r²SCAN than its usual form), antiferromagnetic bcc Cr and orthorhombic S₈.", "In its magnetic order, a distortion strains the crystal by up to 0.4% and shifts atoms by up to 0.03 Å, which is averaged out in the structure that is given. Before that averaging, Mn has 6 S at 2.36 to 2.69 Å.", "Calculated moments can open a gap as narrow as this crystal's in one that is really a metal, as r²SCAN's do in TaSe₂, though a real gap may also be wider."]}, "run_times": {"relaxation_and_ground_state": ["The learned potential PET-OMat, first guess at the structure, which DFT may not use (12 atoms): 9 s on 4 vCPUs (AMD EPYC).", "r²SCAN single point (12 atoms, 45 k-points, spin-polarised): 7 s on 4 vCPUs (AMD EPYC).", "r²SCAN single point, 23 runs (spin-polarised): from 9 s (12 atoms, 180 k-points, light settings) to 2.2 min (24 atoms, 256 k-points) on 16 vCPUs, summing to 9.2 min.", "r²SCAN relaxation, 5 runs (spin-polarised): from 9 s (12 atoms, 100 k-points, 6 steps) to 30 s (24 atoms, 48 k-points, 6 steps) on 16 vCPUs, summing to 93 s.", "r²SCAN single point with band energies, 3 runs (24 atoms, 256 k-points, spin-polarised): from 78 s (bands at 15 k-points) to 3.5 min (bands at 88 k-points) on 16 vCPUs (Intel Xeon), summing to 6.2 min.", "Together these used 4.5 vCPU-hours."]}}